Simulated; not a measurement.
{"film": "amorphous In–Zn oxide (In:Zn = 1:5)", "defect": "an oxygen vacancy", "method": "Plane-wave PAW DFT in VASP 6.6.1, with the potentials In_d, Ga_d_GW, Zn, O and H, at 450 eV, in a periodic amorphous cell of about 72 metal atoms, made self-consistent at the one k-point (¼, ¼, ¼). Each run begins with a rough one in PBEsol, which in a charged cell gives a BRMIX warning, as it starts from neutral atoms. Every run is a single point at a structure that r²SCAN relaxed in our DFT code, in a cell that a learned potential had quenched. A defect's structure is a minimum from a search about one site. It needn't be the lowest there, nor its charge the stable one. The cell has one defect for about 100 O, and a uniform background cancels any charge. Its O are matched to the perfect film's by the least movement, which also names any vacant site, and a distance from the defect is from the nearest of that site and its H. The O K edge is the absorption of X-rays by one O's 1s electron, in the dipole approximation, as the mean of three polarisations. The cell is made self-consistent, without spin, with a whole 1s electron or half of one taken from that O and from the cell, in the meta-GGA r²SCAN or LAK. With that density held, the empty levels are found at four special k-points. A line's energy is its level, plus the cost in total energy of the whole hole in the same functional, plus one constant for each method, which puts crystalline ZnO's highest peak at 537.6 eV, the median of seven published spectra, which span 1.1 eV. Lines are Gaussians, 1 eV wide at half height, and there are no vibrations or excitations of a second electron. Everything is for 528 to 548 eV. The edge is where the cross-section first reaches 0.25 Mb, the mean energy is weighted by it, and a peak is a maximum that stands out by 3% of the highest. An initial-state shift is the depth of r²SCAN's 1s level with no hole, less the mean in the perfect cell. For that, the levels of the half of the atoms that lie furthest from the defect are aligned with the perfect cell's. The O is the hydroxyl's, or at a vacancy the one within 4 Å whose level the vacancy changes most, up or down. It's compared with the O at the same site of the perfect film. A film's spectrum would be the mean over all its O. The initial-state shifts aren't corrected for the charged defect's periodic images or background. In, Ga and Zn count as bonded to O within 2.65, 2.35 and 2.5 Å, and to H within 2.45, 2.2 and 2.25, and H to O within 1.3.", "film's_making": "The film is modelled by 6 cubic, periodic and stoichiometric cells of 150 atoms, with no surface and no hydrogen of their own. A learned potential cooled each from a melt, at 30 K/ps from 1,900 to 700 K, at no pressure. Most compositions were cooled more slowly, but those like this one then tend to crystallise. 2 more of this film's cells were dropped for beginning to crystallise. r²SCAN relaxed the cells to zero pressure, though a cube keeps a shear stress of about 1 GPa, and aged them: it put a vacancy (neutral, and +2) or a proton at each O, or a hydride beside each metal atom, relaxed, undid that and relaxed again, and kept any form that was over 0.04 eV lower with no O–O or metal–metal bond. A wider search can still find lower ones. A sputtered or ALD film isn't made so, and its structure may differ.", "known_errors": "At three sites in r²SCAN with a whole hole, a 3×3×3 mesh in place of the four k-points changed the cross-section by 1% on average, and moved the edge and peaks by at most 0.1 eV, though a faint peak can come or go. No larger cell was tried, and no second code has repeated a spectrum.", "lab_check": "Six measured peaks of crystalline β-Ga₂O₃, In₂O₃ and Mg(OH)₂ were compared with our nearest ones. On the scale that we had fixed beforehand, from the highest peaks of ZnO and MgO, r²SCAN's with a whole hole were 1.0 eV off on average, or 30% of the peaks' spacing, which misses our bar of 15%. That matched different peaks of MgO, so after seeing the spectra we set the scale here on ZnO alone. On it the miss is 0.5 eV (15%) with a whole hole in either functional, which is no fresh test. Half a hole does as well on the oxides, but gives no separate first peak in the hydroxide. The heights weren't checked, and we found no measured spectrum of a film like these or of a defect.", "series": "O K edges: oxygen vacancies in amorphous In–Zn oxide (In:Zn = 1:5)", "cell": {"name": "cell 4, site 115", "atoms_with_no_defect": "In12 Zn60 O78", "side_Å": 12.29, "film's_density_g/cm³": 5.92}, "charge": "+2", "metals_about_the_vacant_site_in_the_perfect_film": "Zn4", "atoms_within_4_Å_of_the_defect_or_described_below,_by_their_numbers_in_this_cell,_xyz_in_Å": "the vacant site: 0.00 0.00 0.00; O 119: 1.00 1.11 0.71; Zn 48: 1.13 -0.86 1.28; Zn 68: 1.27 1.42 -1.15; Zn 18: -1.61 1.20 -1.46; Zn 27: -0.61 1.85 1.58; O 113: 0.02 0.69 -2.43; O 116: -1.52 2.45 -0.09; O 106: -0.16 -2.18 1.96; O 98: 2.39 -1.77 -0.03; O 143: -0.89 -2.46 -1.47; O 115: -1.78 0.67 2.56; Zn 37: -0.57 -3.26 0.27; Zn 35: 2.51 -1.46 -1.86; Zn 61: -0.92 -0.89 3.26; O 103: -2.74 -0.09 -2.22; In 1: -0.51 -1.40 -3.25; O 91: 2.71 -0.27 2.35; Zn 31: -2.77 -1.94 -1.43; Zn 12: -3.34 -0.02 1.64; In 0: 2.90 1.78 1.75; O 130: -3.60 -1.37 0.22", "O": "atom 119", "is": "the most changed O within 4 Å", "neighbours_(and_how_many_O_each_metal_has)": "Zn at 1.91 Å (3 O), Zn at 1.98 Å (4 O), Zn at 2.05 Å (4 O), In at 2.27 Å (5 O)", "from_the_defect_Å": 1.65, "in_the_perfect_film": "Zn at 1.96 Å (4 O), Zn at 1.97 Å (4 O), Zn at 2.09 Å (5 O), In at 2.10 Å (5 O)", "moved_from_there_Å": 1.29, "initial-state_shift_in_r²SCAN_eV": 0.87, "of_which_the_change_from_the_perfect_film_eV": 1.28, "absorption_in_the_perfect_film": {"cross-section_in_Mb_at_every_0.5_eV_from_528_eV": {"r²SCAN, whole hole": "0.00 0.00 0.00 0.00 0.01 0.05 0.10 0.19 0.33 0.49 0.71 0.88 0.97 1.04 0.89 0.74 0.69 0.59 0.50 0.57 0.64 0.58 0.49 0.47 0.47 0.48 0.57 0.69 0.76 0.72 0.67 0.62 0.52 0.41 0.36 0.39 0.42 0.39 0.34 0.33 0.33", "r²SCAN, half a hole": "0.00 0.00 0.00 0.02 0.04 0.09 0.15 0.24 0.34 0.48 0.65 0.82 1.06 1.08 0.97 0.96 0.90 0.70 0.67 0.73 0.70 0.60 0.56 0.55 0.52 0.55 0.66 0.80 0.85 0.86 0.86 0.79 0.61 0.50 0.49 0.52 0.51 0.44 0.42 0.40 0.37", "LAK, whole hole": "0.00 0.00 0.00 0.00 0.02 0.05 0.11 0.21 0.34 0.52 0.74 0.87 0.95 0.98 0.82 0.70 0.65 0.55 0.47 0.55 0.61 0.56 0.48 0.45 0.45 0.46 0.54 0.65 0.73 0.70 0.64 0.60 0.51 0.40 0.36 0.38 0.41 0.39 0.34 0.33 0.33"}, "peaks_in_eV_(and_Mb)": {"r²SCAN, whole hole": "534.4 (1.04), 538.0 (0.64), 542.0 (0.76), 546.1 (0.42)", "r²SCAN, half a hole": "534.2 (1.11), 537.6 (0.73), 542.9 (0.86), 545.7 (0.52)", "LAK, whole hole": "534.3 (0.99), 538.0 (0.61), 542.1 (0.73), 546.0 (0.41)"}, "edge_eV": {"r²SCAN, whole hole": 531.72, "r²SCAN, half a hole": 531.57, "LAK, whole hole": 531.66}, "mean_energy_eV": {"r²SCAN, whole hole": 538.88, "r²SCAN, half a hole": 539.07, "LAK, whole hole": 538.85}}, "absorption_with_the_defect": {"cross-section_in_Mb_at_every_0.5_eV_from_528_eV": {"r²SCAN, whole hole": "0.00 0.00 0.00 0.00 0.00 0.00 0.02 0.08 0.25 0.56 0.92 1.15 1.19 1.05 0.86 0.74 0.68 0.65 0.62 0.57 0.60 0.68 0.66 0.58 0.53 0.47 0.43 0.41 0.37 0.34 0.37 0.42 0.44 0.40 0.39 0.39 0.42 0.46 0.45 0.43 0.42", "r²SCAN, half a hole": "0.00 0.00 0.00 0.00 0.00 0.02 0.06 0.17 0.34 0.56 0.81 1.09 1.19 1.11 1.04 0.97 0.89 0.83 0.74 0.70 0.77 0.82 0.76 0.71 0.67 0.62 0.58 0.49 0.41 0.42 0.48 0.50 0.48 0.46 0.46 0.48 0.51 0.51 0.48 0.47 0.48", "LAK, whole hole": "0.00 0.00 0.00 0.00 0.00 0.01 0.03 0.11 0.31 0.66 1.00 1.16 1.14 0.98 0.80 0.69 0.63 0.61 0.58 0.54 0.57 0.65 0.63 0.56 0.51 0.46 0.42 0.40 0.36 0.33 0.35 0.40 0.42 0.40 0.39 0.39 0.42 0.45 0.44 0.42 0.41"}, "peaks_in_eV_(and_Mb)": {"r²SCAN, whole hole": "533.8 (1.20), 538.7 (0.69), 543.9 (0.44), 546.7 (0.46)", "r²SCAN, half a hole": "533.9 (1.19), 538.4 (0.82), 543.4 (0.51), 546.2 (0.52)", "LAK, whole hole": "533.7 (1.17), 538.7 (0.66), 546.6 (0.45)"}, "edge_eV": {"r²SCAN, whole hole": 532.0, "r²SCAN, half a hole": 531.76, "LAK, whole hole": 531.89}, "mean_energy_eV": {"r²SCAN, whole hole": 538.6, "r²SCAN, half a hole": 538.72, "LAK, whole hole": 538.53}}, "change_from_the_perfect_film_eV": {"edge": {"r²SCAN, whole hole": 0.27, "r²SCAN, half a hole": 0.2, "LAK, whole hole": 0.22}, "mean energy": {"r²SCAN, whole hole": -0.28, "r²SCAN, half a hole": -0.34, "LAK, whole hole": -0.32}}, "run_times": ["r²SCAN ground state, with core levels and field gradients, in VASP, 2 runs (149 to 150 atoms): 481 to 872 s each on 16 vCPUs (AMD EPYC).", "r²SCAN single point with a core hole, and its absorption at that density, in VASP, 2 runs (149 to 150 atoms): 1,046 to 1,166 s each on 16 vCPUs (Intel Xeon).", "r²SCAN single point with half a core hole, and its absorption at that density, in VASP, 2 runs (149 to 150 atoms): 1,102 to 1,780 s each on 16 vCPUs (AMD EPYC, Intel Xeon).", "LAK single point with a core hole, and its absorption at that density, in VASP, 2 runs (149 to 150 atoms): 1,133 to 2,724 s each on 16 vCPUs (AMD EPYC, Intel Xeon).", "LAK ground state, with core levels and field gradients, in VASP, 2 runs (149 to 150 atoms): 463 to 732 s each on 16 vCPUs (AMD EPYC, Intel Xeon)."]}